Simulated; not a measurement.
{"formula": "Ba2AmWO6", "space_group": "C2/m", "property": "refractive index and optical absorption", "method": {"name": "r²SCAN+U by independent particles, moved to HSE06's gap, without excitons, local fields, phonons or spin–orbit coupling", "program": "dft", "known_error": "In our test on PbTe, whose gap spin–orbit coupling nearly closes, this method falsely made it a solar cell of 28% efficiency."}, "notes": ["Spin–orbit coupling, which is left out, splits a partly filled f shell, and may change the gap and this spectrum markedly.", "The onsets share the error of HSE06's gap. We have no test on such magnets, and in our tests on four magnetic dioxides of actinides HSE06 missed the measured gap by 0.3 eV on average.", "The remaining notes are on the crystal's structure and ground state.", "The crystal's structure is within 0.1 Å of space group I4/m.", "Nearly all the compounds of Am from which the hull is built are copies of like elements' compounds, so a missing competing phase is likelier than usual.", "A partly filled 5f shell has several states in r²SCAN, and a calculation can end in one that is up to 0.1 eV per atom above the lowest, with another gap and another ranking of the magnetic orders. An order of the 5f electrons can distort a crystal far more here than it really does: in our tests it strained a cubic one by 3.5%. In our tests against measurement, r²SCAN bound trivalent americium too weakly, by about 0.8 eV for each Am atom, and tetravalent by 0.4. So it can make americium divalent where it really isn't.", "The ground state's moments on americium are the spins alone, without the orbital moments that spin–orbit coupling brings. In trivalent americium, the usual kind, the orbital moment cancels the spin, so americium may really have no moment.", "r²SCAN puts the filled 5f levels of americium too high and the empty ones too low, so the real gap may be much wider than r²SCAN's, as it was by 1.5 to 2 eV in our tests of three dioxides.", "The ground state's two gaps alone don't show whether spin–orbit coupling has inverted the bands.", "With spin–orbit coupling a gap in r²SCAN+U is usually too narrow, unless the bands are inverted, so it needn't be nearer the real one than the gap without.", "The magnetic orders were compared without spin–orbit coupling, which is strong on W, and can change which is lowest.", "r²SCAN+U can choose the wrong magnetic order, or give one to a crystal that really has none."], "caution": "Some of these results are doubtful; see the notes after them.", "values": {"refractive_index_at_long_wavelengths": 2.53, "electronic_permittivity": 6.42, "refractive_index_at_589_nm": 2.13, "refractive_index_at_589_nm_by_polarisation": {"along b": 1.7, "at 6° from c": 2.3, "nearly perpendicular to the bc plane": 2.35}, "birefringence_at_long_wavelengths": 0.576, "birefringence_at_589_nm": 0.649, "abbe_number": null, "onset_of_direct_absorption_at_1_per_μm_eV": 1.11, "onset_above_band_gap_eV": 0.19, "onset_of_direct_absorption_at_10_per_μm_eV": 1.24, "direct_absorption_at_589_nm_per_μm": 8.1, "efficiency_of_an_ideal_solar_cell_0.5_μm_thick_by_direct_absorption_percent": 26.2}, "structure": {"cell": {"a": 8.468, "b": 8.671, "c": 5.981, "beta": 134.94}, "sites": [["Ba", "4g", 0, 0.2523, 0], ["Am", "2c", 0, 0, 0.5], ["W", "2d", 0, 0.5, 0.5], ["O", "4h", 0, 0.2675, 0.5], ["O", "4i", 0.2378, 0, 0.053], ["O", "4i", 0.3057, 0, 0.5815]], "relaxed_in": "r²SCAN+U (U = 3 eV on W)", "starting_structure": "a calculated one, made by putting other elements into a structure from the Materials Project or the Crystallography Open Database, with its cell estimated from like compounds, by learned potentials and a fit to DFT's volumes"}, "ground_state": {"method": "r²SCAN+U", "program": "dft", "energy_above_hull_meV_per_atom": 20, "magnetic_order": "antiferromagnetic"}, "notes_on_the_results": {"notes": ["Spin–orbit coupling takes much of r²SCAN+U's gap, so this spectrum, which lacks it, may be far from the real one.", "Every transition is moved up by 0.55 eV, which makes the least direct gap 0.96 eV, as in HSE06. The band gap in HSE06 is 0.92 eV, and without phonons nothing is absorbed between the two.", "The transition across r²SCAN+U's least direct gap is forbidden or nearly so: its Kane energy 2|p|²/m is under 0.01 eV. No transition at that point up to 3.0 eV higher has a mean Kane energy of 1 eV.", "Some polarisation reaches 1 per μm at 1.07 eV, and at 1.27 eV all of them do, a spread of 0.19 eV. The first polarisation lies along b and the last perpendicular to the ab plane, 90° apart.", "Up to 8 eV, the mean ε₂, smoothed by 0.1 eV, has 5 peaks, of which the lowest in energy and the most prominent are 6.6 at 1.4 eV, 1.9 at 2.5 eV, 1.1 at 3.6 eV and 4.7 at 6.2 eV.", "Light of 589 nm lies above the direct gap, so the index there is the real part of a complex one, which we haven't tested and which can change fast with the wavelength. The mean index doesn't rise from 656 nm to 486, where it is 2.09 and 2.06, so it has no Abbe number.", "Sunlight (AM1.5G) offers 52.0 mA/cm² above the band gap of 0.92 eV, of which a film 500 nm thick on a mirror, with no reflection at its front, absorbs 44.9. With only the radiative loss of a perfect absorber with that gap, a film's efficiency would be 26.2%. That is as uncertain as the absorption near the edge.", "The shift exceeds the gap that it corrects, so the strength of the absorption near the edge is uncertain. Where that absorption is strong, the index is uncertain too, even at long wavelengths. In a magnet one shift for all transitions is crude, and those within an ion's own shell, which colour many such crystals, are missing. With Am, spin–orbit coupling could lower the edge by anything from almost nothing to about 1.2 eV, and no value from this spectrum is corrected for that. If p, d or f levels of Am and W form a band edge, spin–orbit coupling mixes them, which can brighten a weak or forbidden transition, though not one that parity forbids, and can shrink the spread between polarisations. r²SCAN+U misplaces the f levels of Am, so the transitions from or to them are unreliable.", "HSE06 can hold up moments and open a false gap in a compound of a 4d or 5d metal that is really a metal, as many ruthenates and molybdates are.", "The remaining notes are on the crystal's structure and ground state.", "The crystal's relaxation began in space group I4/m with 10 atoms in the primitive cell, and didn't keep that symmetry.", "The lowest calculated mixture of competing phases rests on the fitted energy of W, with which that metal's compounds are usually off by 0.1 eV for each of its atoms, and seldom by over 0.3. Alloys and other metal-rich compounds of W are left out in r²SCAN+U, and one of them might lower the mixture.", "Against the structure on which the magnetic orders were first compared, the lowest one's relaxation shifts atoms by up to 0.07 Å."]}, "run_times": {"this_property": ["HSE06 single point with band energies, 2 runs (20 atoms, 30 k-points, bands at 6 k-points, spin-polarised): 14 to 20 min each on 16 vCPUs (Intel Xeon).", "PBEsol+U single point, 2 runs (20 atoms, 8 k-points, spin-polarised): 26 to 56 s each on 4 vCPUs (Intel Xeon).", "PBEsol+U search for the lowest filling of the orbitals (20 atoms, 8 k-points, spin-polarised, light settings): 3.8 min on 4 vCPUs (Intel Xeon).", "r²SCAN+U single point with independent-particle optics, 2 runs (20 atoms, 256 k-points, spin-polarised): 2.3 min (1 k-point for the optics, 78 empty bands) and 64 min (119 empty bands, k·p interpolation between the k-points) on 16 vCPUs (Intel Xeon).", "Together these used 27 vCPU-hours."]}}